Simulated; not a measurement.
{"material": "amorphous SiO₂/largely crystalline HfO₂ with an oxide layer of 75% Ba and 25% Nb", "family": "dipole layers between amorphous silica and largely crystalline hafnia", "design": {"dopant": "Nb", "codopant": "Ba", "share": 75}, "added_cations_1e14_per_cm2": {"Ba": 5.44, "Nb": 1.81}, "method": "Learned potentials made this structure. NEP89 quenched the two films, and PET-MAD relaxed them, and then, with every mass set to 25 u, melted the middle of the stack at 5000 K, held it at 3200 K for 4.5 ps, cooled it to 1400 K in 9 ps and then to 100 K, and relaxed it. r²SCAN at 500 eV (PAW, Γ point, dipole correction) then relaxed it for up to 12 steps, towards 0.12 eV/Å. Atoms tagged 0 stayed where the potentials put them, and those tagged 2 moved as one body. The undoped stacks' and crystalline oxides' values were calculated beforehand in the DFT code, with the same PAW files. A threshold shift is the vacuum step of a blank, which is the same stack with a layer of HfO₂, less this stack's.", "check_against_measurements": "This method missed its check: for six elements, differences between mean shifts were 0.32 V off, where 0.25 was allowed and predicting no change gives 0.44. That supports a large change's direction, and not its size. The other quantities are unchecked. No measured shift was compared for Ba. No measured shift was compared for Nb.", "limits": "There is no silicon channel, gate metal or fixed charge, and the layer was put at the interface by hand. The potentials have no explicit long-range electrostatics. PET-MAD's energies favour large dipoles more than r²SCAN's do, so it probably exaggerates differences between layers. The slab's free faces can set its gap. The melt's height is fixed by an assumed volume for each oxide, which the added thickness mostly repeats.", "note": "This is one small glass. Its step scatters from glass to glass by 0.6 to 1.2 V, depending on the layer, so only the mean of many is a prediction. A state's shares are as the DFT code divides it among the atoms, and another division would give other shares.", "zero_of_the_shifts": "The blank only adds HfO₂ to HfO₂, which should shift nothing, yet its vacuum step lies 0.26 ± 0.05 V from that of the stack with no layer, for an unknown cause. So the zero of these shifts is unsure by about that much, and those from the blank were mostly more negative than the measured ones.", "threshold_shift_of_all_cells_V": {"mean": -1.18, "standard_error": 0.075, "cells": 127, "mean_from_the_stack_with_no_layer": -0.92}, "r2SCAN": {"vacuum_step_hafnia_less_silica_eV": 0.347, "slab_gap_eV": 3.532, "highest_filled_state_shares": {"O": 0.94, "Si": 0.0, "Hf": 0.04, "Ba": 0.01, "Nb": 0.0}, "lowest_empty_state_shares": {"O": 0.66, "Si": 0.18, "Hf": 0.01, "Ba": 0.06, "Nb": 0.09}, "threshold_shift_V": -1.808, "largest_force_left_eV_per_angstrom": 0.067, "dopants": {"Ba": {"effective_coordination_number": 5.3, "oxygen_bond_angstrom": 2.705, "share_of_its_oxygens_on_Si": 0.32, "share_of_its_oxygens_on_Hf": 0.6}, "Nb": {"effective_coordination_number": 4.58, "oxygen_bond_angstrom": 1.923, "share_of_its_oxygens_on_Si": 0.2, "share_of_its_oxygens_on_Hf": 0.6}}, "Si_O_Si_bridges": 44, "oxygens_on_one_Si": 8, "O_O_bonds": 0}, "structure_from_the_learned_potentials": {"cell_angstrom": [10.5, 10.5, 30.0], "elements": "O Si O O O O O O O O O O O Si Si Si O O Si Si O O O O Si Si O Si Si O Si O Si O O O O Si O Si Si O O O Si O O O O O Si O O O O O O O Si O Si O Si O O Si Si Si Si O O O Hf O O Hf Hf O O O O O O O O O O O O Hf O O O Hf O Hf O O O O O O Hf O Hf O O Hf Hf Hf O O Hf O O O Hf Hf O O O O Hf O Hf Hf O Hf O Hf O Hf O O Hf Hf O O O Hf O O O Hf Ba O Ba Ba O O O O O Ba Nb Ba Ba O O Nb O O O", "tags": "0110011100010000110011011111000110010011100000101001011000011110001100111112112222211121222111121121222111221121222211221121212211222112221112121111111111111111111", "positions_angstrom": [[9.02, 7.674, 6.206], [2.781, 5.572, 16.653], [3.047, 7.773, 10.82], [6.569, 7.898, 8.816], [5.704, 0.952, 7.858], [2.575, 9.663, 12.666], [5.391, 7.082, 15.164], [3.076, 1.649, 9.819], [7.184, 9.766, 6.269], [5.627, 4.313, 5.64], [6.888, 3.154, 7.525], [0.303, 3.988, 12.624], [9.786, 10.264, 6.166], [10.114, 6.482, 6.544], [3.222, 9.884, 6.487], [6.782, 3.162, 5.897], [8.483, 3.138, 14.346], [3.426, 7.394, 13.369], [4.653, 4.762, 6.906], [9.652, 3.538, 6.181], [5.611, 5.788, 10.489], [0.479, 7.836, 10.045], [3.261, 10.345, 8.039], [5.695, 2.561, 9.906], [4.318, 6.363, 14.197], [1.863, 7.003, 10.031], [1.523, 10.229, 10.412], [9.941, 7.901, 11.254], [9.175, 4.836, 8.803], [6.327, 1.685, 5.406], [5.993, 0.391, 6.334], [6.811, 10.114, 10.238], [1.182, 10.217, 12.023], [0.166, 2.249, 6.04], [3.303, 5.57, 6.482], [6.802, 3.932, 12.157], [5.41, 5.811, 7.872], [2.508, 6.942, 6.899], [0.712, 1.076, 12.68], [5.421, 4.678, 11.676], [7.65, 8.922, 9.5], [2.224, 7.022, 8.491], [3.272, 8.268, 6.406], [9.987, 6.098, 8.136], [8.67, 9.215, 6.697], [1.891, 0.118, 5.865], [8.439, 8.183, 10.722], [4.352, 3.371, 7.743], [4.884, 0.946, 11.663], [10.084, 5.055, 5.734], [0.534, 0.724, 6.569], [9.761, 4.39, 10.255], [1.067, 7.062, 6.187], [10.429, 9.115, 12.23], [5.174, 5.442, 13.127], [8.748, 9.251, 8.318], [8.274, 3.358, 5.325], [9.363, 3.619, 7.764], [5.638, 2.512, 8.331], [4.173, 3.595, 11.516], [6.025, 10.257, 11.718], [5.106, 8.917, 11.995], [0.19, 5.061, 11.481], [4.597, 10.316, 5.766], [0.81, 0.624, 8.198], [6.348, 6.304, 9.072], [4.325, 2.145, 10.742], [3.557, 8.47, 12.183], [2.168, 0.381, 9.088], [7.698, 5.417, 9.067], [3.771, 4.515, 17.401], [1.574, 5.565, 10.731], [3.655, 7.52, 19.344], [7.171, 0.793, 20.747], [7.209, 8.783, 21.018], [1.947, 0.769, 24.242], [1.778, 10.057, 20.438], [0.161, 3.912, 20.785], [3.696, 7.168, 24.674], [3.696, 9.975, 24.615], [7.195, 9.977, 24.622], [7.198, 1.918, 24.673], [3.696, 4.726, 24.62], [5.056, 1.112, 19.287], [7.107, 3.552, 21.06], [3.54, 1.847, 17.048], [8.936, 4.772, 22.666], [2.496, 9.059, 18.792], [8.945, 7.493, 22.859], [8.946, 0.771, 24.245], [5.445, 10.02, 22.661], [10.393, 2.18, 17.229], [1.873, 6.462, 19.388], [5.591, 10.057, 20.575], [0.167, 8.879, 20.982], [1.947, 6.02, 24.247], [8.192, 5.908, 14.257], [5.501, 8.791, 18.99], [8.935, 10.021, 22.66], [7.26, 1.222, 17.465], [7.194, 4.728, 24.628], [5.445, 4.772, 22.665], [5.448, 0.77, 24.246], [8.187, 3.932, 18.828], [5.444, 4.931, 20.562], [3.696, 9.028, 21.002], [3.696, 1.916, 24.672], [0.197, 3.356, 23.147], [9.169, 0.511, 17.459], [2.107, 4.902, 20.55], [1.944, 4.768, 22.664], [2.47, 1.343, 19.627], [3.698, 8.606, 23.144], [1.947, 2.241, 22.855], [5.446, 7.493, 22.861], [1.944, 10.016, 22.659], [7.364, 7.55, 19.241], [8.736, 4.89, 20.47], [0.194, 9.975, 24.612], [0.197, 7.168, 24.672], [0.273, 0.009, 18.786], [9.002, 1.606, 19.43], [0.197, 8.605, 23.142], [0.309, 1.01, 21.055], [7.196, 3.361, 23.149], [9.114, 10.33, 20.556], [7.198, 7.169, 24.675], [3.697, 3.357, 23.146], [1.952, 3.629, 18.928], [7.024, 2.225, 19.273], [0.198, 1.916, 24.671], [8.945, 6.022, 24.25], [5.449, 2.243, 22.86], [9.154, 6.453, 19.262], [5.564, 5.936, 16.924], [5.447, 6.021, 24.25], [8.946, 2.245, 22.858], [0.195, 4.726, 24.618], [3.342, 5.399, 15.057], [0.529, 2.126, 19.322], [7.13, 6.122, 20.768], [1.946, 7.49, 22.857], [3.718, 3.613, 20.935], [7.196, 8.61, 23.146], [0.34, 7.969, 17.909], [5.446, 3.581, 18.952], [5.048, 10.31, 17.011], [1.239, 2.762, 14.657], [7.249, 6.94, 17.23], [8.486, 9.31, 18.808], [7.128, 10.488, 12.831], [9.38, 9.74, 16.011], [6.341, 4.43, 15.779], [7.982, 8.515, 14.423], [7.232, 4.422, 14.104], [8.875, 2.028, 11.931], [9.256, 4.724, 16.811], [3.819, 6.158, 20.901], [9.948, 6.461, 11.992], [3.688, 2.65, 18.647], [3.555, 6.963, 17.17], [5.437, 6.289, 18.938], [1.203, 5.481, 16.567]]}, "structure_after_r2SCAN": {"cell_angstrom": [10.5, 10.5, 30.0], "elements": "O Si O O O O O O O O O O O Si Si Si O O Si Si O O O O Si Si O Si Si O Si O Si O O O O Si O Si Si O O O Si O O O O O Si O O O O O O O Si O Si O Si O O Si Si Si Si O O O Hf O O Hf Hf O O O O O O O O O O O O Hf O O O Hf O Hf O O O O O O Hf O Hf O O Hf Hf Hf O O Hf O O O Hf Hf O O O O Hf O Hf Hf O Hf O Hf O Hf O O Hf Hf O O O Hf O O O Hf Ba O Ba Ba O O O O O Ba Nb Ba Ba O O Nb O O O", "tags": "0110011100010000110011011111000110010011100000101001011000011110001100111112112222211121222111121121222111221121222211221121212211222112221112121111111111111111111", "positions_angstrom": [[9.02, 7.674, 6.206], [2.608, 5.59, 16.465], [3.073, 7.911, 10.691], [6.569, 7.898, 8.816], [5.704, 0.952, 7.858], [2.625, 9.696, 12.656], [5.251, 7.122, 15.012], [3.058, 1.677, 9.762], [7.184, 9.766, 6.269], [5.627, 4.313, 5.64], [6.888, 3.154, 7.525], [0.319, 4.016, 12.617], [9.786, 10.264, 6.166], [10.114, 6.482, 6.544], [3.222, 9.884, 6.487], [6.782, 3.162, 5.897], [8.394, 3.153, 14.295], [3.339, 7.333, 13.168], [4.653, 4.762, 6.906], [9.652, 3.538, 6.181], [5.583, 5.804, 10.455], [0.471, 7.879, 10.021], [3.261, 10.345, 8.039], [5.69, 2.548, 9.897], [4.218, 6.347, 14.056], [1.865, 7.062, 10.028], [1.533, 10.27, 10.426], [9.953, 7.94, 11.254], [9.175, 4.836, 8.803], [6.327, 1.685, 5.406], [5.993, 0.391, 6.334], [6.771, 10.128, 10.184], [1.213, 10.248, 12.049], [0.166, 2.249, 6.04], [3.303, 5.57, 6.482], [6.77, 3.918, 12.058], [5.41, 5.811, 7.872], [2.508, 6.942, 6.899], [0.762, 1.095, 12.724], [5.394, 4.666, 11.613], [7.641, 8.934, 9.5], [2.224, 7.022, 8.491], [3.272, 8.268, 6.406], [9.987, 6.098, 8.136], [8.67, 9.215, 6.697], [1.891, 0.118, 5.865], [8.448, 8.247, 10.733], [4.352, 3.371, 7.743], [4.828, 0.938, 11.619], [10.084, 5.055, 5.734], [0.534, 0.724, 6.569], [9.805, 4.424, 10.236], [1.067, 7.062, 6.187], [10.477, 9.136, 12.224], [5.131, 5.422, 13.046], [8.748, 9.251, 8.318], [8.274, 3.358, 5.325], [9.363, 3.619, 7.764], [5.638, 2.512, 8.331], [4.13, 3.607, 11.442], [6.017, 10.293, 11.674], [5.135, 8.93, 11.994], [0.212, 5.095, 11.489], [4.597, 10.316, 5.766], [0.81, 0.624, 8.198], [6.348, 6.304, 9.072], [4.295, 2.152, 10.708], [3.57, 8.505, 12.105], [2.168, 0.381, 9.088], [7.698, 5.417, 9.067], [3.543, 4.506, 17.23], [1.605, 5.645, 10.77], [3.43, 7.51, 19.146], [6.918, 0.759, 20.512], [6.956, 8.758, 20.786], [1.696, 0.726, 24.01], [1.529, 10.039, 20.216], [-0.082, 3.878, 20.557], [3.445, 7.125, 24.442], [3.445, 9.932, 24.382], [6.944, 9.934, 24.39], [6.947, 1.875, 24.441], [3.446, 4.683, 24.388], [4.787, 1.1, 19.063], [6.857, 3.517, 20.822], [3.239, 1.856, 16.825], [8.685, 4.729, 22.434], [2.287, 9.055, 18.548], [8.694, 7.451, 22.626], [8.694, 0.729, 24.012], [5.194, 9.977, 22.429], [10.184, 2.177, 17.04], [1.661, 6.436, 19.13], [5.342, 10.04, 20.344], [-0.073, 8.841, 20.737], [1.696, 5.977, 24.015], [8.096, 5.916, 14.159], [5.278, 8.781, 18.751], [8.684, 9.978, 22.428], [7.009, 1.134, 17.252], [6.943, 4.685, 24.396], [5.194, 4.729, 22.433], [5.196, 0.728, 24.014], [7.945, 3.904, 18.604], [5.214, 4.9, 20.346], [3.453, 8.993, 20.766], [3.445, 1.873, 24.44], [-0.054, 3.314, 22.914], [8.95, 0.495, 17.255], [1.866, 4.89, 20.323], [1.693, 4.725, 22.432], [2.221, 1.333, 19.418], [3.447, 8.563, 22.911], [1.696, 2.198, 22.623], [5.196, 7.45, 22.629], [1.693, 9.974, 22.427], [7.154, 7.528, 19.063], [8.49, 4.849, 20.26], [-0.057, 9.933, 24.38], [-0.054, 7.125, 24.44], [0.052, -0.005, 18.573], [8.756, 1.569, 19.2], [-0.054, 8.562, 22.91], [0.056, 0.978, 20.844], [6.945, 3.318, 22.917], [8.867, 10.302, 20.344], [6.947, 7.127, 24.443], [3.446, 3.314, 22.914], [1.699, 3.618, 18.698], [6.786, 2.183, 19.036], [-0.053, 1.874, 24.439], [8.694, 5.979, 24.018], [5.198, 2.201, 22.628], [8.936, 6.416, 19.068], [5.39, 5.929, 16.761], [5.196, 5.978, 24.018], [8.696, 2.202, 22.626], [-0.056, 4.683, 24.385], [3.246, 5.379, 14.895], [0.283, 2.117, 19.13], [6.899, 6.092, 20.569], [1.695, 7.448, 22.625], [3.471, 3.585, 20.672], [6.945, 8.568, 22.914], [0.119, 7.981, 17.704], [5.218, 3.558, 18.718], [4.683, 10.263, 16.798], [1.239, 2.79, 14.869], [7.074, 6.927, 17.032], [8.273, 9.274, 18.592], [7.121, 10.566, 12.764], [9.246, 9.714, 15.833], [6.188, 4.429, 15.641], [7.733, 8.486, 14.401], [7.142, 4.425, 14.01], [8.957, 2.045, 12.025], [9.084, 4.793, 16.682], [3.579, 6.126, 20.678], [9.941, 6.489, 11.959], [3.443, 2.647, 18.448], [3.381, 6.974, 16.957], [5.23, 6.282, 18.746], [1.043, 5.472, 16.3]]}, "run_times": ["melt and quench of 2 cells with the learned potential PET-MAD, 64 runs (163 atoms): 2,901 to 10,385 s each on 4 vCPUs (AMD EPYC, Intel Xeon).", "r²SCAN relaxation, 127 runs (163 atoms): 127 to 1,508 s each on 16 vCPUs (AMD EPYC, Intel Xeon).", "HSE06 single point, 4 runs (163 atoms): 476 to 915 s each on 16 vCPUs (AMD EPYC, Intel Xeon)."]}